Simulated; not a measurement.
{"formula": "SrGa4Sn4", "space_group": "P4_2/nmc", "property": "relaxed structure and formation energy", "method": {"name": "r²SCAN", "program": "dft", "known_error": "On alloys and other crystals with few anions or none in our tests, it missed measured formation enthalpies by 0.05 eV per atom and volumes by 1.5% on average. Its competing phases and elements may have used any of our builds. Put on one zero, their energies agreed within 0.13 meV per atom in nine of ten, but about one magnetic run in fifty ended in another state."}, "notes": ["The values with spin–orbit coupling rest on a further run, with no atom moved. All the others leave it out.", "The hull is built from a list of measured and predicted phases of these elements, in the same method. Most of those were relaxed by a learned potential and then loosely by DFT, which in a few left the potential's cell as it was.", "The states at the Fermi level are averaged over about 0.1 eV.", "The formation energy is relative to fcc Sr (ferromagnetic in r²SCAN, unlike the real metal; the moments lower that metal by about 8 meV per Sr atom), α-Ga and grey Sn.", "Our list of phases has no other structure of this formula, so none was compared.", "r²SCAN puts grey tin, the reference for Sn, about 0.1 eV per atom too far below white tin, the metal (against the real difference in Mehl et al., arXiv:2010.07168). So a metal's formation energy can be about 0.1 eV too high for each Sn atom, as our fit to measured intermetallics also finds, with a wide scatter. That changes its energy above the hull only where elemental Sn is a competing phase."], "values": {"formation_energy_eV_per_atom": -0.1, "energy_above_hull_meV_per_atom": 166, "cohesive_energy_eV_per_atom": 3.01, "band_gap_eV": 0.0, "states_at_fermi_level_per_eV_per_atom": 0.32, "unenhanced_sommerfeld_coefficient_mJ_per_K2_per_mol_of_atoms": 0.75, "density_g_per_cm3": 6.25, "volume_Å3_per_atom": 24.85, "magnetic_order": "none", "formation_energy_with_spin_orbit_eV_per_atom": -0.098, "band_gap_with_spin_orbit_eV": 0.0, "states_at_fermi_level_with_spin_orbit_per_eV_per_atom": 0.32, "dimensions_of_bonding": 3, "is_polar": false, "nearest_neighbours_Å": {"Ga–Ga": 2.61, "Ga–Sn": 2.93, "Sr–Ga": 3.41}, "neighbours": {"Sr": "8 Ga at 3.41 Å and 4 Sn at 3.78 Å [8 more Sn at 4.20 Å]", "Ga": "3 Ga (1 at 2.61 and 2 at 2.78 Å), 3 Sn (1 at 2.93 and 2 at 2.96 Å) and 2 Sr at 3.41 Å", "Sn": "3 Ga (1 at 2.93 and 2 at 2.96 Å), 4 Sn (1 at 3.05, 1 at 3.16 and 2 at 3.29 Å) and 1 Sr at 3.78 Å [2 more Ga at 3.55 Å]"}, "lowest_mixture_of_other_formulas": [{"formula": "SrGa4", "space_group": "I4/mmm", "share_of_atoms": 0.556, "formation_energy_eV_per_atom": -0.479, "structure_is_from": "the Materials Project"}, {"formula": "Sn", "share_of_atoms": 0.444}], "energy_above_that_mixture_meV_per_atom": 166}, "structure": {"origin_choice": 2, "cell": {"a": 6.206, "c": 11.614}, "sites": [["Sr", "2a", 0.75, 0.25, 0.75], ["Ga", "8g", 0.25, 0.0398, 0.7015], ["Sn", "8g", 0.25, -0.0045, 0.9524]], "relaxed_in": "r²SCAN", "before_relaxation": {"source": "a calculated one from the Alexandria database", "space_group": "P4_2/nmc", "origin_choice": 2, "cell": {"a": 6.262, "c": 11.607}, "sites": [["Sr", "2a", 0.75, 0.25, 0.75], ["Ga", "8g", 0.25, 0.0374, 0.6983], ["Sn", "8g", 0.25, 0.0017, 0.9622]]}}, "notes_on_the_results": {"notes": ["DFT reaches this structure both by itself and after a learned potential has taken the relaxation's first steps. No distortion of lower symmetry was looked for, except any that an order of spins or orbitals brings, so the crystal may be unstable against one.", "No moments survive from a start with parallel spins."]}, "run_times": {"relaxation_and_ground_state": ["The learned potential PET-MAD, first guess at the structure, which DFT may not use (18 atoms): 21 s on 4 vCPUs (Intel Xeon).", "r²SCAN single point, 4 runs (18 atoms): from 20 s (72 k-points, light settings) to 40 s (32 k-points, spin-polarised) on 4 vCPUs (Intel Xeon), summing to 2.2 min.", "r²SCAN single point (18 atoms, 192 k-points): 19 s on 16 vCPUs (Intel Xeon).", "r²SCAN relaxation, 2 runs (18 atoms): 6 s (36 k-points, 6 steps) and 10 s (100 k-points, 8 steps) on 16 vCPUs (AMD EPYC).", "r²SCAN single point with band energies (18 atoms, 100 k-points, bands at 78 k-points): 11 s on 16 vCPUs (AMD EPYC).", "r²SCAN single point with density of states (18 atoms, 75 k-points, 600-point k-mesh for the density of states): 28 s on 16 vCPUs (Intel Xeon).", "r²SCAN+SOC single point with density of states (18 atoms, 75 k-points, 600-point k-mesh for the density of states): 99 s on 16 vCPUs (AMD EPYC).", "Together these used 56 vCPU-minutes."]}}